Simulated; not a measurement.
{"material": "amorphous SiO₂/largely crystalline HfO₂ with an oxide layer of La", "family": "dipole layers between amorphous silica and largely crystalline hafnia", "design": {"dopant": "La", "codopant": null, "share": 50}, "added_cations_1e14_per_cm2": {"La": 7.26}, "method": "Learned potentials made this structure. NEP89 quenched the two films, and PET-MAD relaxed them, and then, with every mass set to 25 u, melted the middle of the stack at 5000 K, held it at 3200 K for 4.5 ps, cooled it to 1400 K in 9 ps and then to 100 K, and relaxed it. r²SCAN at 500 eV (PAW, Γ point, dipole correction) then relaxed it for up to 12 steps, towards 0.12 eV/Å. Atoms tagged 0 stayed where the potentials put them, and those tagged 2 moved as one body. The undoped stacks' and crystalline oxides' values were calculated beforehand in the DFT code, with the same PAW files. A threshold shift is the vacuum step of a blank, which is the same stack with a layer of HfO₂, less this stack's.", "check_against_measurements": "This method missed its check: for six elements, differences between mean shifts were 0.32 V off, where 0.25 was allowed and predicting no change gives 0.44. That supports a large change's direction, and not its size. The other quantities are unchecked.", "limits": "There is no silicon channel, gate metal or fixed charge, and the layer was put at the interface by hand. The potentials have no explicit long-range electrostatics. PET-MAD's energies favour large dipoles more than r²SCAN's do, so it probably exaggerates differences between layers. The slab's free faces can set its gap. The melt's height is fixed by an assumed volume for each oxide, which the added thickness mostly repeats.", "note": "This is one small glass. Its step scatters from glass to glass by 0.6 to 1.2 V, depending on the layer, so only the mean of many is a prediction. A state's shares are as the DFT code divides it among the atoms, and another division would give other shares.", "zero_of_the_shifts": "The blank only adds HfO₂ to HfO₂, which should shift nothing, yet its vacuum step lies 0.26 ± 0.05 V from that of the stack with no layer, for an unknown cause. So the zero of these shifts is unsure by about that much, and those from the blank were mostly more negative than the measured ones.", "threshold_shift_of_all_cells_V": {"mean": -0.573, "standard_error": 0.06, "cells": 127, "mean_from_the_stack_with_no_layer": -0.309}, "r2SCAN": {"vacuum_step_hafnia_less_silica_eV": 0.179, "slab_gap_eV": 3.733, "highest_filled_state_shares": {"O": 0.95, "Si": 0.0, "Hf": 0.05, "La": 0.0}, "lowest_empty_state_shares": {"O": 0.64, "Si": 0.35, "Hf": 0.0, "La": 0.01}, "threshold_shift_V": -0.975, "largest_force_left_eV_per_angstrom": 2.155, "dopants": {"La": {"effective_coordination_number": 5.85, "oxygen_bond_angstrom": 2.426, "share_of_its_oxygens_on_Si": 0.43, "share_of_its_oxygens_on_Hf": 0.57}}, "Si_O_Si_bridges": 41, "oxygens_on_one_Si": 13, "O_O_bonds": 0}, "structure_from_the_learned_potentials": {"cell_angstrom": [10.5, 10.5, 30.0], "elements": "O Si O O Si O O O Si O O O Si Si O O Si O O Si Si Si O O O O O O O Si Si O O Si O Si Si O Si O O O O O O O Si O O Si O Si O Si O Si O O O Si O O O Si O O Si Si O O O O O O Hf O O Hf O Hf O Hf O O Hf O O O O O O Hf O O Hf Hf O O Hf O Hf O O O O O O Hf Hf Hf O Hf O Hf Hf O Hf O O O O Hf O O O Hf Hf O O Hf O O O Hf O O Hf O O O Hf O O O La La O O O O La La O La O O La La O O La O O O", "tags": "11101001111001111000000001101101110011010000100011111010011010010000101122212222121121212211212111112211211111222112112211221221122212111222122111111111111111111111", "positions_angstrom": [[9.402, 8.75, 13.751], [9.835, 5.718, 14.695], [6.033, 6.216, 9.399], [5.727, 4.44, 7.582], [3.252, 8.304, 11.279], [9.86, 3.636, 6.182], [4.069, 10.345, 7.921], [8.029, 8.199, 11.01], [0.391, 1.868, 12.213], [6.806, 3.748, 9.876], [1.641, 8.395, 14.201], [3.89, 1.062, 5.579], [5.192, 7.603, 6.366], [6.158, 1.066, 12.753], [10.366, 5.85, 13.165], [3.222, 5.777, 9.43], [1.68, 6.335, 9.612], [2.062, 2.992, 5.931], [9.553, 6.292, 6.34], [6.739, 4.906, 8.74], [4.602, 10.347, 6.376], [10.162, 10.208, 6.808], [0.714, 2.523, 8.119], [4.682, 3.587, 5.494], [3.867, 2.398, 7.837], [8.238, 5.994, 14.689], [1.993, 1.562, 12.566], [0.279, 1.008, 6.011], [8.672, 1.988, 9.338], [8.29, 8.46, 9.538], [3.622, 2.554, 6.218], [1.918, 7.747, 10.458], [6.68, 1.695, 14.132], [6.779, 5.807, 15.521], [6.201, 0.14, 6.543], [4.479, 6.776, 9.21], [0.144, 8.472, 14.713], [0.385, 1.398, 10.618], [4.22, 1.172, 8.863], [3.246, 1.391, 10.108], [7.399, 4.626, 5.606], [4.439, 8.884, 5.669], [8.222, 4.952, 8.053], [5.248, 6.187, 5.572], [5.821, 1.366, 9.269], [1.017, 6.368, 8.048], [5.783, 4.693, 5.99], [9.318, 7.638, 8.676], [0.761, 5.436, 10.589], [0.844, 4.931, 12.171], [4.53, 1.444, 12.495], [3.207, 1.008, 11.664], [9.944, 1.169, 13.265], [8.778, 4.847, 6.507], [5.795, 6.319, 14.343], [7.301, 9.563, 7.046], [8.658, 9.953, 6.267], [2.319, 4.981, 12.738], [3.035, 9.885, 11.655], [10.303, 7.266, 7.432], [7.061, 1.614, 11.492], [10.142, 0.188, 8.362], [4.367, 7.405, 7.737], [7.132, 2.143, 9.956], [7.586, 9.566, 8.649], [0.325, 8.695, 6.778], [10.347, 1.604, 9.13], [0.586, 2.57, 6.503], [0.162, 3.468, 12.175], [6.732, 8.081, 6.644], [7.218, 9.154, 15.511], [4.454, 8.042, 10.216], [8.74, 9.433, 22.491], [5.241, 6.71, 22.69], [1.742, 8.184, 24.076], [7.26, 1.524, 17.162], [3.483, 1.788, 24.5], [10.488, 0.348, 22.97], [5.234, 4.181, 22.494], [10.488, 5.597, 22.977], [0.05, 8.054, 20.738], [5.243, 8.183, 24.081], [3.143, 1.818, 17.198], [4.82, 0.104, 15.831], [6.989, 0.346, 22.977], [3.468, 5.368, 20.826], [6.987, 1.786, 24.505], [3.459, 2.859, 20.512], [10.491, 9.479, 24.443], [1.739, 6.71, 22.688], [6.788, 6.747, 16.826], [8.57, 4.002, 20.434], [1.738, 1.46, 22.684], [9.366, 9.852, 18.543], [8.735, 2.933, 24.081], [1.723, 9.094, 20.373], [3.581, 0.085, 20.838], [3.515, 4.388, 15.87], [6.833, 1.418, 19.184], [1.352, 2.539, 19.22], [1.735, 2.932, 24.077], [6.994, 9.48, 24.453], [5.214, 2.573, 18.744], [8.88, 2.279, 19.295], [3.49, 7.04, 24.5], [7.006, 5.361, 20.842], [6.833, 2.83, 20.648], [3.404, 1.359, 19.145], [0.022, 1.057, 18.875], [5.149, 4.031, 20.349], [10.487, 1.785, 24.501], [3.489, 5.597, 22.975], [8.74, 6.71, 22.689], [5.679, 9.056, 16.752], [1.824, 4.201, 20.338], [8.738, 1.463, 22.688], [10.191, 8.212, 17.62], [3.484, 8.1, 20.252], [3.493, 9.482, 24.452], [10.492, 7.037, 24.504], [10.409, 0.164, 20.811], [8.85, 8.964, 20.432], [5.246, 9.43, 22.495], [5.239, 1.459, 22.691], [8.255, 4.877, 18.66], [8.742, 8.184, 24.078], [6.988, 5.595, 22.978], [10.43, 4.831, 20.79], [1.89, 5.021, 18.499], [3.488, 0.346, 22.974], [6.978, 4.228, 24.455], [1.745, 9.431, 22.491], [7.004, 7.993, 20.552], [5.235, 2.934, 24.08], [7.06, 0.039, 20.689], [1.806, 10.497, 18.89], [5.251, 9.177, 20.333], [8.729, 4.182, 22.497], [6.992, 7.036, 24.506], [1.735, 4.181, 22.494], [6.968, 6.533, 19.013], [10.48, 4.228, 24.451], [3.484, 4.231, 24.452], [10.451, 9.468, 16.001], [3.454, 6.686, 18.344], [5.144, 2.456, 16.144], [6.704, 4.252, 15.905], [10.262, 1.73, 16.944], [6.058, 9.952, 12.868], [10.424, 7.011, 15.606], [8.677, 0.482, 15.105], [7.22, 8.043, 13.271], [5.218, 0.018, 18.72], [8.633, 3.441, 16.982], [1.394, 7.955, 18.429], [4.151, 8.034, 15.977], [3.541, 9.682, 14.273], [3.417, 6.114, 14.379], [8.789, 7.452, 18.76], [10.264, 4.396, 15.461], [1.659, 3.451, 16.795], [5.308, 5.314, 18.825], [5.524, 8.039, 18.567], [3.788, 7.74, 12.678]]}, "structure_after_r2SCAN": {"cell_angstrom": [10.5, 10.5, 30.0], "elements": "O Si O O Si O O O Si O O O Si Si O O Si O O Si Si Si O O O O O O O Si Si O O Si O Si Si O Si O O O O O O O Si O O Si O Si O Si O Si O O O Si O O O Si O O Si Si O O O O O O Hf O O Hf O Hf O Hf O O Hf O O O O O O Hf O O Hf Hf O O Hf O Hf O O O O O O Hf Hf Hf O Hf O Hf Hf O Hf O O O O Hf O O O Hf Hf O O Hf O O O Hf O O Hf O O O Hf O O O La La O O O O La La O La O O La La O O La O O O", "tags": "11101001111001111000000001101101110011010000100011111010011010010000101122212222121121212211212111112211211111222112112211221221122212111222122111111111111111111111", "positions_angstrom": [[8.99, 8.274, 13.442], [9.425, 5.227, 14.302], [6.016, 6.206, 9.386], [5.727, 4.44, 7.582], [3.195, 8.207, 11.365], [9.86, 3.636, 6.182], [4.069, 10.345, 7.921], [7.903, 8.001, 10.902], [0.442, 1.64, 12.135], [6.81, 3.773, 9.869], [1.263, 7.783, 13.674], [3.89, 1.062, 5.579], [5.192, 7.603, 6.366], [6.308, 1.063, 12.645], [9.98, 5.518, 12.814], [3.235, 5.74, 9.394], [1.671, 6.237, 9.599], [2.062, 2.992, 5.931], [9.553, 6.292, 6.34], [6.739, 4.906, 8.74], [4.602, 10.347, 6.376], [10.162, 10.208, 6.808], [0.714, 2.523, 8.119], [4.682, 3.587, 5.494], [3.867, 2.398, 7.837], [7.834, 5.442, 14.35], [2.065, 1.551, 12.531], [0.279, 1.008, 6.011], [8.701, 2.034, 9.297], [8.2, 8.37, 9.501], [3.622, 2.554, 6.218], [1.884, 7.586, 10.531], [6.778, 1.682, 14.05], [6.374, 5.316, 15.164], [6.201, 0.14, 6.543], [4.479, 6.776, 9.21], [-0.206, 7.896, 14.254], [0.457, 1.211, 10.541], [4.22, 1.172, 8.863], [3.338, 1.282, 10.172], [7.399, 4.626, 5.606], [4.439, 8.884, 5.669], [8.222, 4.952, 8.053], [5.248, 6.187, 5.572], [5.844, 1.396, 9.226], [1.017, 6.368, 8.048], [5.783, 4.693, 5.99], [9.318, 7.638, 8.676], [0.652, 5.256, 10.37], [0.602, 4.68, 11.917], [4.654, 1.248, 12.484], [3.281, 0.845, 11.73], [10.141, 0.788, 13.193], [8.778, 4.847, 6.507], [5.417, 5.833, 13.982], [7.301, 9.563, 7.046], [8.658, 9.953, 6.267], [2.056, 4.746, 12.511], [2.937, 9.771, 11.734], [10.303, 7.266, 7.432], [7.133, 1.767, 11.449], [10.142, 0.188, 8.362], [4.367, 7.405, 7.737], [7.155, 2.18, 9.901], [7.586, 9.566, 8.649], [0.325, 8.695, 6.778], [10.347, 1.604, 9.13], [0.586, 2.57, 6.503], [-0.012, 3.186, 11.992], [6.732, 8.081, 6.644], [6.87, 8.597, 15.212], [4.403, 8.01, 10.256], [8.3, 8.848, 21.984], [4.801, 6.125, 22.183], [1.302, 7.599, 23.569], [6.834, 0.94, 16.736], [3.043, 1.203, 23.992], [10.048, -0.238, 22.462], [4.794, 3.595, 21.986], [10.048, 5.011, 22.469], [-0.408, 7.472, 20.287], [4.803, 7.598, 23.573], [2.657, 1.045, 16.532], [4.511, -0.469, 15.225], [6.549, -0.239, 22.47], [3.01, 4.767, 20.307], [6.547, 1.2, 23.998], [3.011, 2.25, 20.037], [10.051, 8.894, 23.936], [1.299, 6.124, 22.181], [6.322, 6.3, 16.43], [8.14, 3.424, 19.911], [1.298, 0.875, 22.177], [8.944, 9.26, 18.019], [8.295, 2.347, 23.574], [1.248, 8.499, 19.883], [3.171, -0.46, 20.291], [3.104, 3.92, 15.508], [6.388, 0.829, 18.694], [0.989, 1.906, 18.668], [1.295, 2.346, 23.57], [6.554, 8.894, 23.946], [4.706, 1.937, 18.227], [8.48, 1.69, 18.818], [3.05, 6.455, 23.992], [6.579, 4.767, 20.349], [6.387, 2.25, 20.117], [2.928, 0.773, 18.65], [-0.418, 0.465, 18.354], [4.697, 3.424, 19.853], [10.047, 1.2, 23.994], [3.049, 5.011, 22.468], [8.3, 6.125, 22.182], [5.248, 8.524, 16.37], [1.385, 3.583, 19.838], [8.298, 0.878, 22.18], [9.754, 7.586, 17.158], [3.025, 7.537, 19.826], [3.053, 8.897, 23.944], [10.052, 6.452, 23.997], [10.002, -0.424, 20.294], [8.399, 8.376, 19.946], [4.806, 8.845, 21.988], [4.799, 0.874, 22.184], [7.824, 4.286, 18.135], [8.302, 7.598, 23.57], [6.548, 5.01, 22.471], [9.996, 4.206, 20.278], [1.412, 4.421, 18.018], [3.048, -0.239, 22.467], [6.538, 3.643, 23.947], [1.305, 8.846, 21.983], [6.575, 7.403, 20.111], [4.795, 2.349, 23.572], [6.624, -0.552, 20.183], [1.373, 9.875, 18.338], [4.812, 8.581, 19.853], [8.289, 3.597, 21.989], [6.552, 6.451, 23.998], [1.295, 3.596, 21.987], [6.53, 5.944, 18.567], [10.04, 3.643, 23.943], [3.044, 3.646, 23.944], [10.299, 8.892, 15.57], [3.024, 6.073, 17.951], [4.754, 1.956, 15.672], [6.207, 3.8, 15.609], [9.862, 1.148, 16.444], [6.728, 10.009, 12.676], [10.017, 6.5, 15.225], [8.378, -0.136, 14.663], [6.595, 7.716, 12.95], [4.844, -0.62, 18.159], [8.169, 2.842, 16.418], [0.922, 7.349, 17.998], [3.486, 7.641, 15.879], [2.353, 9.556, 14.924], [3.15, 5.846, 14.125], [8.359, 6.863, 18.32], [9.903, 3.904, 15.032], [1.263, 2.913, 16.274], [4.891, 4.7, 18.35], [5.069, 7.421, 18.165], [3.819, 7.639, 12.71]]}, "run_times": ["melt and quench of 2 cells with the learned potential PET-MAD, 64 runs (164 atoms): 2,375 to 5,383 s each on 4 vCPUs (AMD EPYC, Intel Xeon).", "r²SCAN relaxation, 128 runs (164 atoms): 133 to 978 s each on 16 vCPUs (AMD EPYC, Intel Xeon).", "HSE06 single point, 4 runs (164 atoms): 462 to 799 s each on 16 vCPUs (AMD EPYC, Intel Xeon)."]}